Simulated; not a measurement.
{"formula": "NiBiSb", "space_group": "Pmn2_1", "property": "orbital make-up of the electronic states", "method": {"name": "r²SCAN, with Löwdin's projections of the states", "program": "our DFT code", "known_error": "In our tests on 61 crystals, our DFT code and VASP agreed within 0.05 eV on a centre and 1 point on a share nine times in ten, but another choice of orbitals often changes a share by 10 to 60% of itself, and typically moves a centre by 0.1 eV, or by 0.3 for an early metal's d and 0.7 for a metal's p."}, "notes": ["Our DFT code projects the states on free atoms' orbitals, made orthogonal by Löwdin's method, and our own script averages over energy, so counts and shares are approximate.", "A shell's centre is the mean energy of the middle 80% of its filled states, over all its element's atoms, and its marks are the means around their 10% and 90% points. Its count includes its share of the bonds, so a formally empty shell has one too.", "Energies are from the Fermi level, and states are counted down to −12 eV, or −17 for Bi 6s, Bi 6p, Sb 5s and Sb 5p. A shell may have gaps between its marks, so its centre is a mean and needn't be a level. Weight in a distant band can pull a mark far out, and the centre too.", "Densities of states are of both spins, and are converged to about 5%, except beside narrow peaks and in dips. Those at the Fermi level are averaged over about 0.1 eV, so beside a steep edge they take in its tail.", "The rest of the states lies in shells that aren't named, such as most elements' outer s, or in no orbital, as between the atoms. Most metals' empty p shells aren't projected on, so their neighbours' counts and shares take in part of that weight.", "These states are calculated without spin–orbit coupling, which would split Bi 6p and Sb 5p."], "structure": {"cell": {"a": 3.916, "b": 5.333, "c": 6.468}, "sites": [["Ni", "2a", 0, 0.2305, 0], ["Bi", "2a", 0, 0.4711, 0.3592], ["Sb", "2a", 0, 0.0281, 0.6454]], "relaxed_in": "r²SCAN", "starting_structure": "a calculated one from the Alexandria database"}, "values": {"filled_shells": {"Ni 3d": {"electrons_per_atom": 8.9, "centre_eV": -2.25, "lower_mark_eV": -3.4, "upper_mark_eV": -1.3}, "Bi 6s": {"electrons_per_atom": 1.9, "centre_eV": -11.11, "lower_mark_eV": -12.6, "upper_mark_eV": -6.3}, "Bi 6p": {"electrons_per_atom": 3.2, "centre_eV": -3.11, "lower_mark_eV": -6.9, "upper_mark_eV": -0.8}, "Sb 5s": {"electrons_per_atom": 1.8, "centre_eV": -9.36, "lower_mark_eV": -11.6, "upper_mark_eV": -4.9}, "Sb 5p": {"electrons_per_atom": 3.4, "centre_eV": -3.19, "lower_mark_eV": -6.5, "upper_mark_eV": -0.8}}, "states_at_the_fermi_level_per_eV_per_atom": 0.46, "mean_states_per_eV_per_atom_in_ranges_from_the_fermi_level": {"−1.5 to 0 eV": 0.61, "−0.3 to 0 eV": 0.45, "0 to 0.3 eV": 0.43, "0 to 1.5 eV": 0.44}, "shares_at_the_fermi_level_percent": {"Ni 3d": 34, "Sb 5p": 29, "Bi 6p": 25, "Sb 5s": 4, "Bi 6s": 3, "the rest": 4}, "states_at_the_fermi_level_per_eV_per_atom_of_its_element": {"Ni 3d": 0.47, "Bi 6s": 0.048, "Bi 6p": 0.34, "Sb 5s": 0.061, "Sb 5p": 0.4}}, "ground_state": {"method": "r²SCAN", "program": "our DFT code", "energy_above_hull_meV_per_atom": 83, "magnetic_order": "none"}, "notes_on_the_results": {"notes": ["Within 1.5 eV of the Fermi level the density of states, per eV and atom and averaged over about 0.1 eV, is highest (1.12) at −1.45 eV. Within 1.5 eV of the Fermi level it is lowest (0.33) at −0.45 eV."]}, "run_times": {"this_property": ["Our DFT code, r²SCAN single point with density of states (6 atoms, 378 k-points, 2,210-point k-mesh for the density of states): 36 s on 16 vCPUs (Intel Xeon)."]}}